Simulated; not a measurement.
{"formula": "Li2Hg(HF2)F4", "space_group": "C2/m", "property": "electric field gradients and quadrupole couplings", "method": {"name": "r²SCAN", "program": "dft", "known_error": "These runs use the DFT code's usual PAW data, as the ground state did."}, "notes": ["The gradients are for atoms at rest. Vzz is the tensor's principal value of largest size. A coupling is the size of eQVzz/h, for the isotope's tabulated quadrupole moment Q (Stone, IAEA, INDC(NDS)-0833, 2021). A site's number counts its element's sites in the structure's order.", "Spin–orbit coupling is left out, which can move the gradients at and beside Hg. In our tests it moved some heavy elements' by next to nothing, and Bi's in Bi₂Se₃ by over half.", "We haven't compared a gradient at Hg with measurement, so the known error doesn't cover it.", "The gradients are those of the magnetic state, whose order, uneven filling of the orbitals or slight distortion can give a site a gradient or an asymmetry that the structure's symmetry forbids. Where it makes a site's atoms differ, the largest is given. An NQR line leaves out the hyperfine field of that order, which would split it.", "Our tests had no ²H.", "The remaining notes are on the crystal's structure and ground state.", "r²SCAN can choose the wrong magnetic order, or give one to a crystal that really has none."], "structure": {"cell": {"a": 5.577, "b": 8.569, "c": 4.517, "beta": 95.95}, "sites": [["Li", "4g", 0, 0.3308, 0], ["Hg", "2c", 0, 0, 0.5], ["H", "2d", 0, 0.5, 0.5], ["F", "4i", 0.4019, 0, 0.267], ["F", "8j", 0.1626, 0.1696, 0.7752]], "relaxed_in": "r²SCAN", "starting_structure": "a calculated one from the Alexandria database"}, "values": {"sites": {"Li": {"Vzz_1e21_V_per_m2": 0.037, "asymmetry": 0.46, "isotope": "7Li", "quadrupole_coupling_size_MHz": 0.036, "highest_NQR_line_MHz": 0.019}, "Hg": {"Vzz_1e21_V_per_m2": 13.4, "asymmetry": 0.03, "Vzz_axis": "at 87° to its shortest bond (to F)", "isotope": "201Hg", "quadrupole_coupling_size_MHz": 126, "highest_NQR_line_MHz": 62.9}, "H": {"Vzz_1e21_V_per_m2": 0.67, "asymmetry": 0.26, "isotope": "2H", "quadrupole_coupling_size_MHz": 0.046, "highest_NQR_line_MHz": 0.038}, "F1": {"Vzz_1e21_V_per_m2": 9.36, "asymmetry": 0.35}, "F2": {"Vzz_1e21_V_per_m2": 18.9, "asymmetry": 0.16}}}, "ground_state": {"method": "r²SCAN", "program": "dft", "energy_above_hull_meV_per_atom": 4, "magnetic_order": "antiferromagnetic"}, "notes_on_the_results": {"notes": ["The remaining notes are on the crystal's structure and ground state.", "At its size, the gap in r²SCAN is typically 20 to 40% too narrow, by our tests, and can be under half the real one."]}, "run_times": {"this_property": ["r²SCAN single point with electric field gradients (20 atoms, 180 k-points, spin-polarised): 54 s on 4 vCPUs (Intel Xeon)."]}}